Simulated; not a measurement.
{"formula": "Cs3AuO", "space_group": "P6_3/mmc", "property": "lattice thermal conductivity", "of": {"temperature_K": 300}, "method": {"name": "the phonons' Boltzmann equation with three-phonon, four-phonon and isotope scattering, and wave-like tunnelling between branches, on forces from r²SCAN+rVV10", "program": "The DFT code, phono3py 4.13 and FourPhonon 1.3, with our own scripts for the force constants", "known_error": "In our tests near 300 K, some in PBEsol, crystals that were too anharmonic for this method or had imaginary modes came out at 0.3 to 4 times the measured value."}, "notes": ["Wavevectors q are in the reciprocal axes of the conventional cell.", "The values leave out spin–orbit coupling.", "The remaining notes are on the crystal's structure and ground state.", "In our tests on compounds of Rh, Ir, Pd, Pt or Au with oxygen or a halogen, the gap in r²SCAN+rVV10 was typically 30 to 50% narrower than HSE06's, which may itself be too wide."], "caution": "Some of these results are doubtful; see the notes after them.", "structure": {"cell": {"a": 7.7, "c": 6.928}, "sites": [["Cs", "6h", 0.8376, 0.6752, 0.25], ["Au", "2c", "1/3", "2/3", 0.25], ["O", "2a", 0, 0, 0]], "relaxed_in": "r²SCAN+rVV10", "starting_structure": "a measured one from the Crystallography Open Database"}, "values": {"conductivity_W_per_m_K": null}, "ground_state": {"method": "r²SCAN+rVV10", "program": "dft", "energy_above_hull_meV_per_atom": 0, "magnetic_order": "none"}, "notes_on_the_results": {"notes": ["The conductivity isn't settled, since at 300 K the calculated widths of its phonons are on average 11.3% of their frequencies, and we trust this perturbation theory only up to 8%. Without four-phonon scattering, whose calculated rates are unsure once they are so high, the mean width would be 7.4%. The fitted force constants give no imaginary phonon.", "The solution itself came to 0.47 W/(m K), as a mean over directions. That and the figures below may be far off, and count as no values. In our tests, crystals that were too anharmonic mostly came out at 0.4 to 0.9 times their measured conductivities, but CuI at 4 times. The force constants were fitted to the forces in 68 randomly displaced supercells, with Born charges found by perturbation theory with r²SCAN.", "By direction, the solution came to 0.29 W/(m K) in the plane of a and b, and 0.85 along c.", "The heat capacity is 1.13 MJ/(m³ K). In displacements as large as classical thermal motion's, the cubic forces are 27% of the harmonic ones. The strongest bonds set that figure, which says little of a loosely held atom. Over all the modes, most of which carry little heat, the phonons' widths are on average 11.3% of their frequencies, and would be 7.4% without four-phonon scattering. Four-phonon collisions make 23% of the scattering of those that carry the heat.", "Half of the heat is carried by phonons below 43 cm⁻¹, and nine tenths below 216, in a spectrum that reaches 336 and whose widest gap runs from 124 to 171. Half is carried by free paths of over 2.2 nm, in modes that hold 6.0% of the heat capacity. Half is carried by phonons that are faster than 1.4 km/s, and half by those that live longer than 1.9 ps. These medians follow whichever modes still carry the heat, so more scattering can raise them. Those figures are of the mean over directions. In the worst one, half of the heat is carried by modes that hold 1.0% of the heat capacity, and the carriers' velocities have a median component that way of 0.85 km/s, and their lifetimes a median of 3.0 ps. In the best, those are 4.8%, 1.6 km/s and 1.6 ps.", "By frequency, in steps of 50 cm⁻¹ from zero, the shares of the heat are 55, 27, 2, 3, 8 and 4%, with 1% above 300. By branch, counted from the lowest at each wavevector, the first 6 carry 12, 12, 10, 3, 1 and 2%, and the other 24 together 58%.", "These are the 8 modes with the largest shares of the heat on this mesh of 891 wavevectors, each with its number of equivalent wavevectors, its frequency, speed and lifetime, and their joint share: branch 3 at q = (1/9, 0, 0), ×6, 12 cm⁻¹, 2.2 km/s, 20 ps, 3.7%; branch 2 at q = (1/9, 0, 1/11), ×12, 10 cm⁻¹, 1.7 km/s, 16 ps, 3.0%; branch 3 at q = (1/9, 0, 1/11), ×12, 13 cm⁻¹, 1.9 km/s, 10 ps, 2.5%; branch 2 at q = (1/9, 0, 0), ×6, 7 cm⁻¹, 1.2 km/s, 29 ps, 1.8%; branch 1 at q = (2/9, 1/9, 1/11), ×24, 12 cm⁻¹, 1.9 km/s, 4.3 ps, 1.4%; branch 1 at q = (1/9, 1/9, 1/11), ×12, 11 cm⁻¹, 1.9 km/s, 6.5 ps, 1.3%; branch 1 at q = (2/9, 0, 1/11), ×12, 11 cm⁻¹, 1.9 km/s, 6.4 ps, 1.2%; branch 3 at q = (0, 0, 1/11), ×2, 10 cm⁻¹, 2.1 km/s, 23 ps, 1.1%. The modes nearest Γ also stand for the longer waves that the mesh misses, so their shares, and those of the lowest frequencies, depend on the mesh. The four-phonon rates are sampled at random, so the lifetime and share of a mode that is scattered mostly that way can be far off.", "It would be 33% higher without four-phonon scattering, the same with one isotope of each element, and 2% lower by relaxation times, which treat every collision as resisting the flow. Tunnelling between modes gives 22% of it, or 0.11 W/(m K), which is left out of the shares of the heat above. Our own correction for the longest sound waves, which phono3py's mesh samples poorly, gives 4% of the conductivity. In grains of 100 nm, whose walls scatter every phonon, it is 0.45 W/(m K), or 96% as much. That includes 0.11 W/(m K) of tunnelling, which was calculated again with the walls' scattering added to the modes' widths. Of the heat in those grains, tunnelling aside, half is carried below 45 cm⁻¹ and nine tenths below 219, and the lowest three branches carry 31%. With tunnelling, the conductivity within such a grain is 0.27 W/(m K) along a, 0.27 along b and 0.82 along c. Tunnelling isn't calculated again for the mean values without four-phonon scattering and with one isotope of each element, but is held at 0.11 W/(m K).", "By the fitted force constants, the lowest optical mode at Γ is 21 cm⁻¹, moving the atoms mostly perpendicular to c, with 100% of its kinetic energy on Cs; and the lowest mode of the waves that double the cell, at M, is 8 cm⁻¹, moving the atoms mostly along c, with 92% of its kinetic energy on Cs. Under 40 cm⁻¹ the fit can be off by tens of cm⁻¹, and can hide a weak instability. A mode can be low because its atoms are heavy, so these shares needn't show which atom is held most loosely.", "At 300 K its phonons are strongly damped. Heat then also shifts their frequencies, which is left out, and can change the value by a third or more.", "In its harmonic spectrum, by frozen waves, a mode at Γ or on the zone's boundary is too soft, beside the calculation's noise, to be sure of its frequency or that it's real.", "The remaining notes are on the crystal's structure and ground state.", "Its volume ends 5% smaller than in the measured structure from which it began, which is beyond the usual error."]}, "run_times": {"this_property": ["Drawing of randomly displaced supercells: 1 s on 4 vCPUs (AMD EPYC).", "r²SCAN+rVV10 single point, 72 runs: from 10 s (30 atoms, 12 k-points) to 34 s (50 atoms, 12 k-points) on 16 vCPUs (AMD EPYC), summing to 21 min.", "r²SCAN DFPT permittivity and Born charges with their ground state (10 atoms, 4×4×4 k-mesh, further k-points of its own for the field's response): 18 s on 16 vCPUs (AMD EPYC).", "phono3py and FourPhonon, phonon Boltzmann transport with three-phonon scattering and randomly sampled four-phonon processes, after a fit of force constants to given forces (10 atoms, 891 three-phonon q-points): 2.9 min on 16 vCPUs (AMD EPYC).", "Together these used 6.4 vCPU-hours."]}}